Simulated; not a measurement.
{"formula": "NaCaAlF6·H2O", "space_group": "P2_1/c", "property": "lattice thermal conductivity", "of": {"temperature_K": 600}, "method": {"name": "the phonons' Boltzmann equation with three-phonon, four-phonon and isotope scattering, and wave-like tunnelling between branches, on forces from r²SCAN", "program": "The DFT code, phono3py 4.13 and FourPhonon 1.3, with our own scripts for the force constants", "known_error": "In our tests near 300 K, some in PBEsol, crystals that were too anharmonic for this method or had imaginary modes came out at 0.3 to 4 times the measured value."}, "notes": ["An element's sites are numbered in the order in which the structure lists them.", "Wavevectors q are in the reciprocal axes of the conventional cell.", "The remaining notes are on the crystal's structure and ground state.", "The gap of a halide in r²SCAN is typically 25 to 35% too narrow, by our tests."], "caution": "Some of these results are doubtful; see the notes after them.", "structure": {"cell": {"a": 5.546, "b": 5.515, "c": 16.065, "beta": 96.2}, "sites": [["Na", "4e", 0.247, 0.134, 0.2522], ["Ca", "4e", 0.3112, 0.6711, 0.4013], ["Al", "4e", 0.2171, 0.6755, 0.1394], ["O", "4e", 0.2989, 0.1577, 0.0075], ["H", "4e", 0.1926, 0.102, 0.0482], ["H", "4e", 0.2419, 0.1804, 0.4917], ["F", "4e", 0.0524, 0.5344, 0.6256], ["F", "4e", 0.064, 0.0092, 0.3733], ["F", "4e", 0.1825, 0.6984, 0.2504], ["F", "4e", 0.2406, 0.66, 0.0291], ["F", "4e", 0.4034, 0.0909, 0.6595], ["F", "4e", 0.4901, 0.6388, 0.6573]], "relaxed_in": "r²SCAN", "starting_structure": "a measured one from the Crystallography Open Database"}, "values": {"conductivity_W_per_m_K": null}, "ground_state": {"method": "r²SCAN", "program": "dft", "energy_above_hull_meV_per_atom": 0, "magnetic_order": "none"}, "notes_on_the_results": {"notes": ["The conductivity isn't settled, since the calculation gives its phonons a mean width of 33.1% of their frequencies, counting none as over 100%, which is too wide for the method, whose limit is 8%. That width may be the method's error, since the crystal has stiff bonds, with phonons up to 3668 cm⁻¹, and where such bonds swing, as in a molecular ion, this method can overstate four-phonon scattering. Without four-phonon scattering, whose calculated rates are unsure once they are so high, the mean width would be 6.4%. The fitted force constants give no imaginary phonon.", "The solution itself came to 1.28 W/(m K), as a mean over directions. That and the figures below may be far off, and count as no values. In our tests, crystals that were too anharmonic mostly came out at 0.4 to 0.9 times their measured conductivities, but CuI at 4 times. The force constants were fitted to the forces in 70 randomly displaced supercells, with Born charges found by perturbation theory with r²SCAN.", "By direction, the solution came to 1.21 W/(m K) along a, 1.44 along b and 1.22 along c, and its principal values are 1.07, 1.33 and 1.44. The lowest lies 41° from the normal to b and c.", "The heat capacity is 3.54 MJ/(m³ K). In displacements as large as classical thermal motion's, the cubic forces are 26% of the harmonic ones. The strongest bonds set that figure, which says little of a loosely held atom. Over all the modes, most of which carry little heat, the phonons' widths are on average 33.1% of their frequencies, and would be 6.4% without four-phonon scattering. Four-phonon collisions make 60% of the scattering of those that carry the heat.", "Half of the heat is carried by phonons below 69 cm⁻¹, and nine tenths below 246, in a spectrum that reaches 3668 and whose widest gap runs from 1669 to 3512. Half is carried by free paths of over 1.2 nm, in modes that hold 0.70% of the heat capacity. Half is carried by phonons that are faster than 2.7 km/s, and half by those that live longer than 0.41 ps. These medians follow whichever modes still carry the heat, so more scattering can raise them.", "By frequency, in steps of 50 cm⁻¹ from zero, the shares of the heat are 29, 41, 10, 7, 3, 2, 2 and 2%, with 4% above 400. By branch, counted from the lowest at each wavevector, the first 6 carry 14, 29, 10, 9, 6 and 1%, and the other 138 together 31%.", "These are the 8 modes with the largest shares of the heat on this mesh of 75 wavevectors, each with its number of equivalent wavevectors, its frequency, speed and lifetime, and their joint share: branch 2 at q = (0, 1/5, 0), ×2, 46 cm⁻¹, 3.6 km/s, 2.5 ps, 8.5%; branch 2 at q = (1/5, 0, 0), ×2, 45 cm⁻¹, 3.5 km/s, 2.0 ps, 6.3%; branch 2 at q = (1/5, 0, −1/3), ×2, 50 cm⁻¹, 3.6 km/s, 1.2 ps, 3.6%; branch 3 at q = (1/5, 0, 0), ×2, 68 cm⁻¹, 4.9 km/s, 0.49 ps, 3.0%; branch 1 at q = (1/5, 0, −1/3), ×2, 44 cm⁻¹, 3.2 km/s, 1.0 ps, 2.4%; branch 2 at q = (1/5, 0, 1/3), ×2, 50 cm⁻¹, 3.2 km/s, 1.2 ps, 2.3%; branch 1 at q = (1/5, 1/5, 0), ×4, 53 cm⁻¹, 2.7 km/s, 0.79 ps, 2.2%; branch 5 at q = (1/5, 0, −1/3), ×2, 82 cm⁻¹, 4.8 km/s, 0.38 ps, 2.0%. The modes nearest Γ also stand for the longer waves that the mesh misses, so their shares, and those of the lowest frequencies, depend on the mesh. The four-phonon rates are sampled at random, so the lifetime and share of a mode that is scattered mostly that way can be far off.", "It would be 34% higher without four-phonon scattering, the same with one isotope of each element, and the same by relaxation times, which treat every collision as resisting the flow. Tunnelling between modes gives 85% of it, or 1.1 W/(m K), which is left out of the shares of the heat above. Our own correction for the longest sound waves, which phono3py's mesh samples poorly, gives 3% of the conductivity. In grains of 100 nm, whose walls scatter every phonon, it is 1.27 W/(m K), or 99% as much. That includes 1.1 W/(m K) of tunnelling, which was calculated again with the walls' scattering added to the modes' widths. Of the heat in those grains, tunnelling aside, half is carried below 70 cm⁻¹ and nine tenths below 249, and the lowest three branches carry 52%. With tunnelling, the conductivity within such a grain is 1.20 W/(m K) along a, 1.44 along b and 1.22 along c. Tunnelling isn't calculated again for the mean values without four-phonon scattering and with one isotope of each element, but is held at 1.1 W/(m K).", "By the fitted force constants, the lowest optical mode at Γ is 57 cm⁻¹, moving the atoms mostly along b, with 61% of its kinetic energy on F (18% on F2 and 10% on F1), 13% on Al, 12% on Ca and 11% on Na; and the lowest mode of the waves that double the cell, at q = (0, 0, 1/2), is 28 cm⁻¹, with 55% of its kinetic energy on F (12% on F2), 16% on Ca, 12% on Al and 11% on Na. Under 40 cm⁻¹ the fit can be off by tens of cm⁻¹, and can hide a weak instability. A mode can be low because its atoms are heavy, so these shares needn't show which atom is held most loosely.", "At 600 K its phonons are strongly damped. Heat then also shifts their frequencies, which is left out, and can change the value by a third or more. The widths and the four-phonon share may be too high, and the conductivity too low, since the crystal has stiff bonds, with phonons up to 3668 cm⁻¹, and where such bonds swing, as in a molecular ion, this method can overstate four-phonon scattering. Hydrogen's zero-point motion is large, and its effect on the force constants is left out. In our test, r²SCAN gave LiH 1.5 times its measured conductivity, and NaH 3 times a pressed pellet's.", "A separate calculation of its harmonic spectrum, by frozen waves, found no imaginary mode at its own wavevectors."]}, "run_times": {"this_property": ["Drawing of randomly displaced supercells: 10 s on 4 vCPUs (AMD EPYC).", "r²SCAN single point, 74 runs: from 7 s (144 atoms, 2 k-points) to 89 s (240 atoms, 3 k-points) on 16 vCPUs, summing to 34 min.", "r²SCAN DFPT permittivity and Born charges with their ground state (48 atoms, 24 k-points, further k-points of its own for the field's response): 24 s on 16 vCPUs (AMD EPYC).", "phono3py and FourPhonon, phonon Boltzmann transport with three-phonon scattering and randomly sampled four-phonon processes, after a fit of force constants to given forces (48 atoms, 75 three-phonon q-points): 25 min on 16 vCPUs (AMD EPYC).", "Together these used 16 vCPU-hours."]}}